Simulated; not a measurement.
{"film": "amorphous In–Si oxide (In:Si = 5:1)", "defect": "a proton", "series": "Protons in whole cells of amorphous oxides, from film to film", "method": "Plane-wave PAW DFT in our DFT code, at the one k-point (¼, ¼, ¼) and at the film's own fixed lattice. r²SCAN found the structures, with the middle of a smooth cutoff at 330 eV in the searches and then at 540 eV. HSE06, DD-PBE0 and HISS are single points at those structures, at 510 eV. DD-PBE0 has 1/ε∞ = 0.274 of exact exchange, by the film's calculated ε∞, and HISS is a double range-separated hybrid. An even number of electrons was relaxed without spin, and then tested for a lower magnetic state in r²SCAN, but not in the hybrids. \"HSE06, relaxed\" has each structure converged again in HSE06. The search alone was at the k-point (½, ½, ½). A site is named by the metals about its O in the perfect film. The proton was relaxed from three starts on every O, and from more on the lower ones, with no anneal of the film. The hydride was relaxed in holes throughout the cell, and again about the lowest. A minimum or a hop wasn't kept if its atoms that move over 0.5 Å are 20 or more, and form a chain across the cell, and so join their own images. A glass can relax for good when it's disturbed. So at low or limiting minima the defect was undone and the film relaxed, and any gain of over 0.05 eV was added back there, and at each minimum that is nearer to that film than to the first. That test can miss a gain, so a low site may still owe some of its depth to one. It can also find a gain that a form hadn't taken, which puts that form too high. At −1, H was also searched throughout the cell as a hydroxyl beside two electrons that metals trap, mostly by drawing two metals together as the O between them made way, or by making room for a lone pair on any Sn, Sb or Ge. That search was at (¼, ¼, ¼), and passed over any form whose undoing left the glass itself lower. Each such form has its own correction for images. It had no hops, so how fast it arises is unknown. The table's energies are r²SCAN single points at 540 eV on the search's structures. An O's lowest minimum may also be one that the search for hops came upon, and the low sites were searched hardest. The cell's lowest were relaxed again at 540 eV. A formation energy has the Fermi level at the same method's conduction edge, with the atoms at rest, counts O from ½O₂ and H from ½H₂, and has Kumagai and Oba's correction for a charge's images, as the mean over the cell's converged structures at that charge. The level is the Fermi level at which the lowest forms that were found at the two charges tie, wherever they lie in the cell. It's counted from that edge, so one in the gap is negative. Lengths, charges and harmonic wavenumbers are r²SCAN's. A metal counts as bonded to O and to H within 2.65 and 2.45 Å for In and 2.15 and 1.95 Å for Si. A bond to O is broken or made if it passes that by 0.15 Å on both sides.", "film's_making": "The film is modelled by 6 cubic and periodic cells of 155 atoms, with no surface and no hydrogen of their own. They're fully oxidised (In at +3, Si at +4), so no cation dopes them, and they have no carriers. A learned potential cooled each from a melt, at 30 K/ps from 1,900 to 700 K, at no pressure. Its cations began mixed at random, and cells so small can't show whether they would separate. r²SCAN relaxed the cells to zero pressure, though a cube keeps a shear stress, mostly of 1 to 2 GPa, and aged them: it put a vacancy (neutral, and +2) or a proton at each O, or a hydride beside each metal atom, relaxed, undid that and relaxed again, and kept forms that were over 0.04 eV lower with no O–O or metal–metal bond. A wider search can still find lower ones. A sputtered or ALD film isn't made so, and its structure may differ.", "known_errors": "The following tests are of the same methods in amorphous In–Ga–Zn oxides, and not in this film. In six cells of different compositions, r²SCAN's search for the proton went on with more starts at every O and about 70% more hops, which lowered the lowest site in one, by 0.06 eV. An anneal by a learned potential, of 32 ps at up to 900 K, then led to a deeper site in two, by 0.12 and 0.18 eV (9 and 15% of the long-range barrier), or in all six, by up to 0.5, if changes that span the cell count. None of those cells was of lowered density. Some of a site's depth in a hybrid may be a gain of the film's that r²SCAN lacks. The remaining tests were of defects at single sites in such films. Forms in five compositions were relaxed again in cells eight times as large, in r²SCAN at the lower cutoff and with no new search. Some bare vacancies then gave their electrons to the band, and fell by 0.4 to 1.5 eV (30% of r²SCAN's gap or more), so the small cell can hold forms that a film wouldn't. They were all three neutral ones whose filled level lay within 0.3 eV of the conduction edge, three of 13 from there to 0.7, and seven of nine at +1 within 0.6, but none of 13 deeper forms. With electrons kept at the defect, 39 levels moved by 0.05 eV (root mean square; 4% of that gap), and 81 formation energies by 0.06, but 20 others, in which more than five atoms move over 0.5 Å, by 0.18 (15%). At the same structures, 16 r²SCAN levels differed in VASP by 0.04 eV, and 40 formation energies by 0.07 (root mean squares; 3 and 5% of the gap). From each method's conduction edge, 29 levels lay on average 0.57 eV higher in r²SCAN than in the RPA with G₀W₀'s edge, and 0.40 higher in HSE06 (19 and 14% of G₀W₀'s gap). DD-PBE0's and HISS's differed from the RPA's by 2 and 5% of it (root mean squares), though their gaps are 17% wider. Those tests were made before the hydroxyl was searched at −1. With about twice the starts its energy stayed within 0.05 eV at 17 of 24 sites, fell at six, by up to 0.3 eV (about 25% of r²SCAN's gap), and rose at one, by 0.4. A site then also starts from the whole cell's other minima, which lowered about one in eight, by a median of 0.3 eV and up to 1.2. Others may be missed by as much. In cells eight times as large, 20 forms with two electrons trapped beside one H were relaxed again too. Five of the nine whose filled level lay over r²SCAN's conduction edge or within 0.3 eV of it gave them to the band, but none of 11 deeper ones. With their electrons kept, their levels moved by 0.05 eV (root mean square; 3% of r²SCAN's gap). With the hydroxyl, 13 r²SCAN levels differed in VASP by 0.02 eV (2% of the gap), and 11 lay on average 0.57 eV over the RPA's, HSE06's 0.36 over, DD-PBE0's 0.04 under and HISS's 0.06 over (19, 12, 1 and 2% of G₀W₀'s gap). The correction for images puts its whole charge at the H, which by a model of two point charges lowers its level by about 0.02 eV.", "lab_check": "Nothing that this method gives for defects in this film has been checked against measurements. Against six measured amorphous oxides with Sn or Mg, HSE06's gaps were on average 31% too narrow, and HISS's and DD-PBE0's 12 and 15% off (root mean squares). What follows is of the same method in oxides of In, Ga and Zn alone. We found no measured thermodynamic level or formation energy of this defect in an amorphous film, so those and their trends with composition are unchecked. r²SCAN and HSE06 make H a shallow donor in crystalline ZnO, In₂O₃ and β-Ga₂O₃, as H or muonium is observed to be, while DD-PBE0 and HISS put its (+1/−1) level 0.3 eV under β-Ga₂O₃'s conduction edge. In dense amorphous InGaZnO₄ each method makes the lowest H⁺ stabler than the lowest H⁻ up to the conduction edge, in all eight cells, and in HSE06 no neutral atom was stable at any of 58 sites, as measured carriers and muons imply. A hydroxyl beside two trapped electrons, which was searched after that check, is stabler than the cell's lowest H⁺ at the edge in one of them in DD-PBE0 and HISS, and in none in r²SCAN or HSE06. With no bar set, H⁻'s filled level there (at the 50 or so sites where it stood out from the valence band) was on average 27% shallower in HSE06 than a measured state that grows with H but may be OH's, and 3 to 6% deeper in HISS and DD-PBE0. Five of hydrogen's harmonic wavenumbers in crystalline ZnO and In₂O₃ were 5.3% from measured ones in r²SCAN (root mean square, with the stretches' anharmonicity taken out), which just misses our bar of 5%. HSE06's gap of amorphous InGaZnO₄ is 21% under measured ones, and DD-PBE0's and HISS's are 8 to 9% over.", "cell": {"name": "cell 3", "atoms": "In50 Si10 O95", "side_Å": 12.83, "film's_density_g/cm³": 6.14, "defects_per_cm³": "5e+20"}, "table_in_r²SCAN": {"columns": "the O and its metals; and at its lowest minimum, H's distances to that O and to the next in Å, the furthest move of an atom of the film in Å, and the energy. Energies are in eV, over the table's lowest.", "rows": ["60 In3 0.989 1.66 0.2 0.43", "62 In4 1.019 1.62 0.6 1.36", "63 In3 0.980 1.91 0.5 0.61", "64 In3 0.987 2.04 0.3 0.41", "65 In3 0.971 2.67 0.7 1.14", "66 In2Si 0.973 1.92 0.2 1.30", "67 In4 1.033 1.51 0.6 1.06", "68 In2Si 0.968 2.69 1.5 0.76", "69 In4 0.974 2.38 0.8 0.40", "70 In2Si 1.011 1.52 0.8 1.30", "71 In3 0.973 2.07 0.2 0.23", "72 In4 0.987 1.83 1.1 1.13", "73 In4 0.974 2.06 0.3 1.43", "74 In3 0.975 2.50 0.7 1.21", "75 In4 0.978 2.01 0.8 1.32", "76 In2Si 1.029 1.45 0.2 1.18", "77 In4 0.977 2.12 0.9 0.77", "78 In3 0.966 2.71 0.1 0.87", "79 In2Si 1.010 1.66 0.2 1.54", "80 In4 1.008 1.61 1.0 0.66", "81 In2Si 0.985 1.88 0.4 1.59", "83 In3 1.004 1.55 1.2 0.36", "84 In2Si 1.042 1.51 0.6 0.84", "85 In4 0.972 2.05 0.6 1.77", "86 In4 0.990 1.80 0.8 0.96", "87 In2Si 1.013 1.58 1.0 0.84", "88 In2Si 0.991 1.91 0.4 1.52", "89 In2Si 0.970 2.52 0.7 1.24", "90 In4 0.996 1.79 0.9 1.09", "92 In4 0.967 2.16 0.7 0.63", "93 In2Si 0.997 1.69 0.7 0.72", "94 In2Si 1.014 1.68 0.9 1.71", "95 In3 0.992 1.88 0.7 1.20", "96 In2Si 0.995 1.76 0.5 0.74", "97 In2Si 1.058 1.46 0.4 1.20", "98 In2Si 0.988 1.92 0.6 1.71", "99 In3 0.969 2.49 0.6 0.12", "100 In3 0.969 2.51 0.2 0.90", "102 In3 0.991 1.91 0.6 0.67", "103 In4 1.018 1.57 0.4 1.37", "104 In4 0.977 2.33 0.7 0.68", "105 In4 0.998 1.71 0.7 0.56", "106 In3 1.020 1.56 0.4 1.08", "108 In3 0.975 2.12 0.6 0.52", "109 In4 1.007 1.64 0.5 1.13", "110 In3 0.968 2.60 0.6 0.41", "111 In2Si 1.005 1.67 0.4 0.70", "112 InSi 1.035 1.52 0.4 0.81", "113 In3 0.970 2.69 0.2 0.85", "114 In4 0.993 1.68 0.7 1.04", "115 In3 1.012 1.67 1.3 0.77", "116 In4 1.015 1.61 0.5 0.81", "117 In3Si 0.977 2.05 0.5 1.93", "118 In4 1.015 1.55 0.6 0.00", "119 In3 0.981 2.00 0.7 0.94", "120 In4 0.992 1.61 0.8 1.02", "121 In4 1.016 1.49 0.3 1.20", "123 InSi 0.995 1.77 0.9 0.68", "124 In3 0.966 2.44 0.3 1.26", "125 In3 0.976 2.30 0.2 1.11", "126 In3 0.981 1.95 0.5 0.64", "127 In4 1.003 1.71 0.9 1.22", "128 In2Si 1.033 1.56 0.6 1.56", "129 In4 0.989 1.74 0.7 0.92", "130 In2Si 1.029 1.57 0.2 0.80", "131 In4 0.972 2.16 0.6 1.22", "132 In4 1.013 1.61 1.1 1.57", "133 In2Si 1.039 1.50 0.4 0.79", "134 In2Si 0.975 2.10 0.9 0.73", "135 In3 0.981 1.97 0.3 0.87", "136 In2Si 0.985 1.75 0.7 0.74", "137 In3 0.986 1.97 0.7 0.41", "138 In3 0.989 1.70 0.7 0.12", "139 In2Si 0.998 1.84 0.4 1.68", "141 In3 0.971 2.68 0.3 0.56", "142 In4 0.994 1.59 1.3 0.58", "143 In4 0.994 1.88 0.8 1.88", "144 In4 1.010 1.66 0.7 1.09", "145 In3 0.998 1.57 0.2 0.05", "146 In2Si 1.034 1.54 1.3 1.08", "147 In4 1.026 1.53 0.7 1.25", "148 InSi 0.979 2.13 0.3 0.46", "149 In2Si 1.021 1.56 0.8 1.25", "150 In3 0.969 2.46 1.2 0.70", "151 In4 0.984 1.72 1.0 0.82", "152 InSi2 0.990 2.02 0.7 2.14", "154 In2Si 1.039 1.51 1.3 1.02"], "mean_eV": 0.97, "standard_deviation_eV": 0.44, "mean_by_metals_eV": {"InSi": "0.65 at 3 sites", "In3": "0.68 at 27 sites", "In4": "1.03 at 30 sites", "In2Si": "1.14 at 25 sites"}}, "O_on_which_no_minimum_was_kept": {"In2Si": 6, "Si2": 1, "In3Si": 1}, "cell's_gap_eV": {"r²SCAN": 1.38, "HSE06": 2.37, "DD-PBE0": 3.3, "HISS": 3.31, "HSE06, relaxed": 2.46}, "lowest_at_charge_+1": [{"site": "O 118 (In4)", "its_metals_in_the_perfect_film_(and_how_many_O_each_has)": "In at 2.09 Å (6 O), In at 2.12 Å (6 O), In at 2.28 Å (6 O), In at 2.52 Å (6 O)", "hydrogen_is": "a hydroxyl", "hydrogen": [{"nearest_O_Å": 1.015, "next_O_Å": 1.55, "between_those_O_Å": 2.56, "nearest_O's_metals": "In at 2.14 Å (6 O), In at 2.14 Å (6 O), In at 2.32 Å (6 O)", "Bader_charge_e": 0.63}], "H's_wavenumbers_cm⁻¹": [2700, 1303, 997], "film's_change": {"furthest_move": "O by 0.59 Å", "move_over_0.5_Å": "1 O", "bonds_broken": "1 In–O", "bonds_made": "1 In–O"}, "atoms_within_3.5_Å_xyz": "H 0.00 0.00 0.00; O 0.89 -0.37 0.32; O -1.33 0.56 -0.56; In -1.00 2.14 0.78; In 0.54 -2.46 0.63; O 0.16 -2.07 -1.59; O -1.51 -2.04 0.85; In 1.97 -0.87 -1.67; In -2.20 -1.29 -0.96; In 2.26 0.88 1.39; O 0.89 0.54 -2.86; O 0.95 2.55 1.37; In -1.14 1.52 -2.43; O -0.12 2.91 -1.17; O 3.09 0.73 -0.59; O -1.91 1.26 2.37", "formation_energy_eV": {"r²SCAN": -1.47, "HSE06": -1.3, "DD-PBE0": -0.91, "HISS": -0.97, "HSE06, relaxed": -1.29}}, {"site": "O 118 (In4)", "its_metals_in_the_perfect_film_(and_how_many_O_each_has)": "In at 2.09 Å (6 O), In at 2.12 Å (6 O), In at 2.28 Å (6 O), In at 2.52 Å (6 O)", "hydrogen_is": "a hydroxyl", "hydrogen": [{"nearest_O_Å": 1.017, "next_O_Å": 1.54, "between_those_O_Å": 2.56, "nearest_O's_metals": "In at 2.14 Å (6 O), In at 2.14 Å (6 O), In at 2.34 Å (6 O)", "Bader_charge_e": 0.63}], "H's_wavenumbers_cm⁻¹": [2677, 1313, 991], "film's_change": {"furthest_move": "In by 0.49 Å", "bonds_made": "1 In–O"}, "atoms_within_3.5_Å_xyz": "H 0.00 0.00 0.00; O 0.89 -0.37 0.32; O -1.32 0.56 -0.58; In -0.98 2.15 0.75; In 0.55 -2.46 0.61; O 0.15 -2.05 -1.61; O -1.50 -2.03 0.83; In -2.19 -1.30 -0.98; In 1.97 -0.86 -1.69; In 2.26 0.90 1.37; O 0.96 2.57 1.37; O 0.90 0.53 -2.89; In -1.14 1.52 -2.45; O -0.11 2.90 -1.19; O 3.08 0.75 -0.63; O -1.87 1.26 2.34", "formation_energy_eV": {"r²SCAN": -1.46, "HSE06": -1.34, "DD-PBE0": -0.95, "HISS": -1.05, "HSE06, relaxed": -1.3}}], "lowest_H⁻_at_charge_−1,_from_147_starts": [{"hydrogen_is": "H on metal", "hydrogen": [{"nearest_O_Å": 2.796, "its_metals": "In at 1.69 Å (3 O)", "Bader_charge_e": -0.25}], "H's_wavenumbers_cm⁻¹": [1881, 457, 401], "film's_change": {"furthest_move": "In by 2.59 Å", "move_over_0.5_Å": "1 In and 1 O", "bonds_broken": "5 In–O", "bonds_made": "2 In–O"}, "atoms_within_3.5_Å_xyz": "H 0.00 0.00 0.00; In 0.47 1.37 0.87; O 0.33 -2.52 1.17; O -1.30 2.01 1.92; O -1.78 -2.53 -1.16; O 3.19 0.90 0.22; O 2.01 1.22 2.46; In -2.97 0.81 1.55; O 0.31 3.08 -1.52", "formation_energy_eV": {"r²SCAN": 0.42, "HSE06": 0.23, "DD-PBE0": -0.14, "HISS": -0.01, "HSE06, relaxed": 0.18}}, {"hydrogen_is": "H on metal", "hydrogen": [{"nearest_O_Å": 2.732, "its_metals": "In at 1.75 Å (4 O)", "Bader_charge_e": -0.35}], "H's_wavenumbers_cm⁻¹": [1679, 601, 506], "film's_change": {"furthest_move": "In by 1.26 Å", "move_over_0.5_Å": "1 In", "bonds_broken": "1 In–O"}, "atoms_within_3.5_Å_xyz": "H 0.00 0.00 0.00; In 0.46 1.67 0.26; In -1.85 0.01 1.66; O -0.68 1.71 2.02; O -2.70 1.30 -0.10; O -1.33 1.24 -2.39; O 1.55 2.40 -1.48; O -2.84 -1.54 0.58; O -0.83 -1.27 2.94; Si -2.15 2.21 -1.32; O -0.92 3.25 -0.91", "formation_energy_eV": {"r²SCAN": 0.76, "HSE06": 0.57, "DD-PBE0": 0.18, "HISS": 0.26, "HSE06, relaxed": 0.52}}], "level_(+1/−1)_with_H⁻_alone_at_−1,_from_the_conduction_edge_eV": {"r²SCAN": 0.94, "HSE06": 0.78, "DD-PBE0": 0.41, "HISS": 0.52, "HSE06, relaxed": 0.74}, "methods_agree_on_its_sign": true, "lowest_hydroxyls_beside_two_trapped_electrons_at_charge_−1,_from_248_starts": [{"hydrogen_is": "a hydroxyl", "hydrogen": [{"nearest_O_Å": 0.974, "next_O_Å": 2.04, "between_those_O_Å": 2.92, "nearest_O's_metals": "In at 2.08 Å (5 O), In at 2.10 Å (5 O)", "Bader_charge_e": 0.63}], "trapped_electrons": {"of_the_highest_filled_level": "In with 3 O has 53% (and gains 1.11 e)"}, "H's_wavenumbers_cm⁻¹": [3564, 1034, 521], "film's_change": {"furthest_move": "In by 3.27 Å", "move_over_0.5_Å": "1 In and 1 O", "bonds_broken": "4 In–O", "bonds_made": "2 In–O"}, "atoms_within_3.5_Å_xyz": "H 0.00 0.00 0.00; O -0.61 -0.44 0.62; O 1.92 0.39 -0.57; O 0.42 2.10 1.44; In -0.54 0.44 2.50; In -1.99 -1.96 0.20; In 2.49 1.16 1.32; In 1.85 -1.81 -1.69; O -2.73 -0.66 -1.46; O -1.19 1.47 -2.56; Si 2.23 1.18 -1.96; O 1.53 0.28 3.00; O 1.40 0.32 -3.06", "formation_energy_eV": {"r²SCAN": -0.27, "HSE06": -0.54, "DD-PBE0": -0.89, "HISS": -0.64, "HSE06, relaxed": -0.59}, "notes": ["The film doesn't go back once this form is undone, but in r²SCAN stays 1.10 eV over where it began, which could hide a gain of its own."]}], "that_level_with_the_lower_of_H⁻_and_a_hydroxyl_beside_two_trapped_electrons_eV": {"r²SCAN": 0.6, "HSE06": 0.4, "DD-PBE0": 0.03, "HISS": 0.2, "HSE06, relaxed": 0.36}, "methods_agree_on_that_one's_sign": true, "notes": ["The defect was undone at 54 minima of charge +1, and the film gained under 0.05 eV at each."], "run_times": ["rough r²SCAN relaxations of a search, in our DFT code, 142 runs (155 to 156 atoms): 64 to 2,296 s each on 4 vCPUs (AMD EPYC, Intel Xeon).", "r²SCAN single points at the search's sites, with the search for lower states, in our DFT code, 4 runs (156 atoms): 52 to 104 s each on one H100.", "r²SCAN relaxation and single point, in our DFT code, 12 runs (155 to 156 atoms): 168 to 546 s each on 8 vCPUs (AMD EPYC, Intel Xeon).", "single points in HSE06, DD-PBE0, HISS, with the search for lower states, in our DFT code, 31 runs (155 to 156 atoms): 36 to 59 s each on one H100.", "HSE06 relaxation and single point, in our DFT code, 11 runs (155 to 156 atoms): 20 to 28 s each on one H100.", "single points in r²SCAN, HSE06, DD-PBE0, HISS, with the search for lower states, in our DFT code (155 atoms): 2,257 s on 32 vCPUs (AMD EPYC).", "single points in HSE06, with the search for lower states, in our DFT code (155 atoms): 869 s on 32 vCPUs (AMD EPYC).", "the whole cell's rough r²SCAN force constants, by finite differences, in our DFT code, 27 runs (156 atoms): 100 to 166 s each on one H100.", "r²SCAN saddle search and single point, in our DFT code, 20 runs (156 atoms): 201 to 1,172 s each on 8 vCPUs (AMD EPYC, Intel Xeon).", "HSE06 saddle search and single point, in our DFT code, 19 runs (156 atoms): 27 to 44 s each on one H100.", "the molecule H₂ in each method, in our DFT code (2 atoms): 158 s on 8 vCPUs (AMD EPYC).", "r²SCAN force constants by finite differences, in our DFT code, 10 runs (156 atoms): 199 to 1,230 s each on 8 vCPUs (AMD EPYC, Intel Xeon)."]}